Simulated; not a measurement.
{"formula": "Ca3Cu2Ni(PO4)4", "space_group": "P2_1", "property": "relaxed structure and formation energy", "method": {"name": "r²SCAN+U (U = 3 eV on Cu and 2.4 eV on Ni)", "program": "dft", "known_error": "On oxides, oxysalts and halides of mono- and divalent Cu in our tests, each left out of the fit of its elements' energies, it missed measured formation enthalpies by 0.02 eV per atom on average. Its competing phases and elements may have used any of our builds. Put on one zero, their energies agreed within 0.13 meV per atom in nine of ten, but about one magnetic run in fifty ended in another state."}, "notes": ["The hull is built from a list of measured and predicted phases of these elements, in the same method. Most of those were relaxed by a learned potential and then loosely by DFT, which in a few left the potential's cell as it was.", "The energies of the metals with a U, and of O₂, F₂ and Cl₂, each have a shift that is fitted to measured formation enthalpies.", "A label such as Ca1 counts that element's sites, in the structure's order.", "The formation energy is relative to fcc Ca, Cu's fitted energy, Ni's fitted energy, black P (measured enthalpies usually start from red P or else from white P, which lies higher) and O₂'s fitted energy.", "Our list of phases has no other structure of this formula, so none was compared.", "The relaxed crystal is itself among the listed phases, one from the Materials Project.", "In our tests on ten oxides and oxychlorides of divalent Cu, the gap in r²SCAN with a U missed measured ones by 0.4 eV on average, and was from 1.0 too narrow to 0.4 too wide.", "r²SCAN+U can choose the wrong magnetic order, or give one to a crystal that really has none.", "Where Cu is beyond divalent, the gap and the moments can be false: r²SCAN with a U gave both to LaCuO₃, whose films are paramagnetic metals (Wang et al., arXiv:2504.07369, 2025)."], "caution": "Some of these results are doubtful; see the notes after them.", "structure": {"cell": {"a": 8.837, "b": 4.897, "c": 14.772, "beta": 94.29}, "sites": [["Ca", "2a", 0.2161, 0, 0.0169], ["Ca", "2a", 0.2542, 0.976, 0.7498], ["Ca", "2a", 0.2889, 0.9321, 0.4859], ["Cu", "2a", 0.0698, 0.4464, 0.3698], ["Cu", "2a", 0.2516, 0.9634, 0.252], ["Ni", "2a", 0.4177, 0.5113, 0.1273], ["P", "2a", 0.094, 0.4483, 0.1562], ["P", "2a", 0.1267, 0.463, 0.5896], ["P", "2a", 0.3731, 0.5047, 0.9064], ["P", "2a", 0.4048, 0.4804, 0.3452], ["O", "2a", -0.0019, 0.3742, 0.0711], ["O", "2a", 0.0051, 0.4193, 0.2408], ["O", "2a", 0.0384, 0.0484, 0.396], ["O", "2a", 0.143, 0.1539, 0.6092], ["O", "2a", 0.1669, 0.7362, 0.1493], ["O", "2a", 0.1604, 0.5092, 0.4886], ["O", "2a", 0.2365, 0.2539, 0.1649], ["O", "2a", 0.2444, 0.6339, 0.6433], ["O", "2a", 0.263, 0.3712, 0.837], ["O", "2a", 0.257, 0.6624, 0.3346], ["O", "2a", 0.3178, 0.4501, 0.0024], ["O", "2a", 0.3501, 0.1808, 0.3511], ["O", "2a", 0.3768, 0.8224, 0.8939], ["O", "2a", 0.4627, 0.8994, 0.0978], ["O", "2a", 0.4899, 0.5298, 0.2602], ["O", "2a", 0.4932, 0.5683, 0.4318]], "relaxed_in": "r²SCAN+U (U = 3 eV on Cu and 2.4 eV on Ni)", "before_relaxation": {"source": "a calculated one from the Materials Project", "space_group": "P2_1", "cell": {"a": 9.017, "b": 4.943, "c": 14.877, "beta": 94.43}, "sites": [["Ca", "2a", 0.2119, 0, 0.0152], ["Ca", "2a", 0.2494, 0.9647, 0.7491], ["Ca", "2a", 0.2877, 0.9295, 0.4844], ["Cu", "2a", 0.0768, 0.4344, 0.3714], ["Cu", "2a", 0.2508, 0.9643, 0.2506], ["Ni", "2a", 0.4294, 0.4926, 0.1283], ["P", "2a", 0.0944, 0.4495, 0.1566], ["P", "2a", 0.1259, 0.4456, 0.5912], ["P", "2a", 0.3739, 0.4818, 0.9082], ["P", "2a", 0.4064, 0.4762, 0.3441], ["O", "2a", 0.0022, 0.369, 0.0702], ["O", "2a", 0.0068, 0.4117, 0.2411], ["O", "2a", 0.0377, 0.0372, 0.3988], ["O", "2a", 0.1374, 0.1336, 0.6081], ["O", "2a", 0.1569, 0.7443, 0.149], ["O", "2a", 0.1696, 0.4964, 0.4916], ["O", "2a", 0.2378, 0.2616, 0.1655], ["O", "2a", 0.2398, 0.6026, 0.6513], ["O", "2a", 0.2603, 0.3276, 0.8471], ["O", "2a", 0.261, 0.6635, 0.3342], ["O", "2a", 0.3299, 0.4327, 0.0071], ["O", "2a", 0.3463, 0.1804, 0.3511], ["O", "2a", 0.3678, 0.7971, 0.8914], ["O", "2a", 0.463, 0.8881, 0.1013], ["O", "2a", 0.4937, 0.516, 0.2601], ["O", "2a", 0.4968, 0.5589, 0.4306]]}}, "values": {"formation_energy_eV_per_atom": -2.553, "energy_above_hull_meV_per_atom": 0, "band_gap_eV": 2.15, "gap_is_direct": false, "least_direct_gap_eV": 2.22, "density_g_per_cm3": 3.57, "volume_Å3_per_atom": 12.26, "magnetic_order": "ferrimagnetic", "kind_of_order_is_decided_in_this_method": false, "net_moment_μB_per_formula_unit": 2.0, "dimensions_of_bonding": 3, "is_polar": true, "nearest_neighbours_Å": {"P–O": 1.51, "Cu–O": 1.9, "Ni–O": 2.0, "Ca–O": 2.29}, "neighbours": {"Ca1": "8 O at 2.30 to 2.85 Å [1 more O at 3.27 Å]", "Ca2": "6 O at 2.29 to 2.43 Å [CaO₆ octahedron, angles 71 to 111°; 1 more O at 3.23 Å]", "Ca3": "9 O at 2.30 to 3.05 Å", "Cu1": "5 O at 1.90 to 2.18 Å [distorted CuO₅ trigonal bipyramid; 1 more O at 2.83 Å]", "Cu2": "4 O at 1.91 to 1.98 Å [CuO₄ square, angles 84 to 96°]", "Ni": "6 O (5 at 2.00 to 2.14 and 1 at 2.52 Å)", "P1, P2, P3 and P4": "4 O at 1.51 to 1.58 Å", "O1, O8 and O16": "1 P at 1.51 Å and 2 Ca (1 at 2.30 and 1 at 2.70 to 2.82 Å)", "O2, O3 and O12": "1 P at 1.53 to 1.55 Å, 1 Cu at 1.95 to 2.01 Å (P–O–Cu 116 to 131°) and 1 Ca at 2.32 to 2.56 Å", "O4": "1 P at 1.55 Å, 1 Cu at 2.18 Å and 2 Ca at 2.39 and 2.55 Å", "O5": "1 P at 1.56 Å, 1 Cu at 1.98 Å (P–O–Cu 126°), 1 Ca at 2.41 Å and 1 Ni at 2.52 Å", "O6": "1 P at 1.56 Å, 1 Cu at 1.90 Å (P–O–Cu 140°) and 2 Ca at 2.36 and 3.05 Å", "O7": "1 P at 1.58 Å, 1 Cu at 1.92 Å, 1 Ni at 2.14 Å and 1 Ca at 2.51 Å", "O9": "1 P at 1.51 Å and 1 Ca at 2.32 Å", "O10": "1 P at 1.58 Å, 2 Cu at 1.91 and 2.06 Å and 1 Ca at 2.59 Å", "O11": "1 P at 1.56 Å, 1 Ni at 2.01 Å (P–O–Ni 132°) and 2 Ca at 2.40 and 2.85 Å", "O13": "1 P at 1.57 Å, 1 Ni at 2.08 Å (P–O–Ni 119°) and 2 Ca at 2.43 and 2.54 Å", "O14 and O15": "1 P at 1.53 to 1.55 Å, 1 Ni at 2.00 to 2.02 Å (P–O–Ni 122 to 131°) and 1 Ca at 2.29 to 2.46 Å"}, "shortest_distances_of_other_pairs_Å": {"Ca–P": 3.16, "Ca–Cu": 3.25, "Cu–Ni": 3.29, "Ca–Ni": 3.31, "Cu–Cu": 3.41, "Ca–Ca": 3.94}, "lowest_mixture_of_other_formulas": [{"formula": "Ca3Cu3(PO4)4", "space_group": "P2_1/c", "share_of_atoms": 0.667, "formation_energy_eV_per_atom": -2.52, "structure_is_from": "the Materials Project"}, {"formula": "Ca3(PO4)2", "space_group": "R3", "share_of_atoms": 0.167, "formation_energy_eV_per_atom": -3.229, "structure_is_from": "the Materials Project"}, {"formula": "Ni3(PO4)2", "space_group": "P2_1/c", "share_of_atoms": 0.167, "formation_energy_eV_per_atom": -1.996, "structure_is_from": "the Materials Project"}], "energy_above_that_mixture_meV_per_atom": -2}, "notes_on_the_results": {"notes": ["DFT reaches this structure both by itself and after a learned potential has taken the relaxation's first steps. No distortion of lower symmetry was looked for, except any that an order of spins or orbitals brings, so the crystal may be unstable against one.", "Through its 8 O, Ca1 shares a face with 1 Ni, edges with 1 Cu, 1 Ni and 2 P, and corners with 5 Ca, 1 Ni and 4 P. Through its 6 O, Ca2 shares edges with 1 Ca, 1 Cu and 1 Ni, and corners with 1 Ca (Ca–O–Ca 106°) and 6 P. Through its 9 O, Ca3 shares edges with 1 Ca, 3 Cu and 3 P, and corners with 4 Ca, 1 Cu and 3 P. Through its 5 O, Cu1 shares edges with 3 Ca, and corners with 1 Ca, 1 Cu (Cu–O–Cu 125°) and 5 P. Through its 4 O, Cu2 shares edges with 2 Ca, and corners with 1 Cu (Cu–O–Cu 125°), 2 Ni and 4 P. Through its 6 O, Ni shares a face with 1 Ca, edges with 2 Ca and 1 P, and corners with 1 Ca, 2 Cu and 4 P. Through its 4 O, each P shares edges with 1 to 2 Ca and 0 to 1 Ni, and corners with 3 to 4 Ca, 0 to 3 Cu and 0 to 3 Ni.", "The magnetic order is undecided, since the lowest states are too close to rank with confidence.", "The gap depends on the order: in r²SCAN+U and on the same k-points, another state, with opposed spins and no net moment, has a gap that is 0.13 eV wider.", "Occupations of the d shells' natural orbitals, out of 1 for each spin, with U = 3 eV on Cu and 2.4 eV on Ni: Cu1, majority 1.00 × 3, 0.99 × 2 and minority 1.00 × 3, 0.99, 0.28; Cu2, majority 1.00 × 3, 0.99, 0.98 and minority 1.00 × 3, 0.98, 0.32; Ni, majority 1.00 × 4, 0.99 and minority 1.00 × 3, 0.14, 0.10.", "The electrons with a U may settle in several states, and this is the lowest that a search found in this cell.", "The band gap runs from the top of the valence bands at the zone-boundary point k = (0, 0.5, 0.5) in the minority spin to the bottom of the conduction bands at the zone-boundary point k = (0.5, 0.5, −0.5) in the other. The least direct gap within one spin lies at a point near k = (0, 0.4, 0). Here k is in the reciprocal axes of the conventional cell."]}, "run_times": {"relaxation_and_ground_state": ["The learned potential PET-OMat, first guess at the structure, which DFT may not use (52 atoms): 15 s on 4 vCPUs (Intel Xeon).", "r²SCAN+U single point, 8 runs (52 atoms, spin-polarised): from 47 s (12 k-points, light settings) to 8.6 min (60 k-points) on 4 vCPUs, summing to 21 min.", "r²SCAN+U single point, 4 runs (spin-polarised): from 5 s (104 atoms, 9 k-points, light settings) to 13 s (104 atoms, 36 k-points) on one H100 GPU, summing to 30 s.", "r²SCAN+U search for the lowest filling of the orbitals, 2 runs (52 atoms, 6 k-points, spin-polarised, light settings): 2.2 to 3.0 min each on 16 vCPUs (AMD EPYC).", "r²SCAN+U search for the lowest filling of the orbitals (52 atoms, 6 k-points, spin-polarised, light settings): 91 s on 4 vCPUs (Intel Xeon 6975P-C).", "r²SCAN+U relaxation, 2 runs (52 atoms, spin-polarised): 4.9 min (16 k-points, 7 steps) and 5.3 min (12 k-points, 6 steps) on 4 vCPUs (Intel Xeon).", "r²SCAN+U single point, 44 runs (light settings): from 16 s (52 atoms, 16 k-points) to 77 s (104 atoms, 15 k-points, spin-polarised) on 16 vCPUs (AMD EPYC), summing to 32 min.", "r²SCAN+U single point with band energies (52 atoms, 72 k-points, bands at 56 k-points, spin-polarised): 9 s on one H100 GPU.", "r²SCAN+U single point with band energies (52 atoms, 72 k-points, bands at 40 k-points, spin-polarised): 4.1 min on 16 vCPUs (AMD EPYC).", "Together these used 13 vCPU-hours and 39 s of an H100."]}}